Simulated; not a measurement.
{"formula": "Mg14SiBi", "space_group": "P-6m2", "property": "plasma frequency and Fermi velocity", "method": {"name": "r²SCAN", "program": "The DFT code and BoltzTraP2 26.3.1", "known_error": "In our tests on 28 metals, its plasma frequencies missed the measured ones by 13% in the median and were mostly too high, most of all in the magnets Fe and FeSn, at 1.7 and 2.6 times the measured."}, "notes": ["BoltzTraP2 interpolated the bands from 2254 irreducible k-points. The sums over the Fermi surface are at 300 K, without spin–orbit coupling. The plasma frequency is Drude's, unscreened. All electrons are taken to have one mean free path λ, which isn't calculated. Correlations that make electrons heavier are left out."], "caution": "The crystal's structure or ground state is in some doubt; see the notes after the results.", "structure": {"cell": {"a": 6.301, "c": 10.319}, "sites": [["Mg", "2g", 0, 0, 0.251], ["Mg", "3j", 0.8357, 0.1643, 0], ["Mg", "3k", 0.8327, 0.1673, 0.5], ["Mg", "6n", 0.4998, 0.5002, 0.2383], ["Si", "1c", "1/3", "2/3", 0], ["Bi", "1d", "1/3", "2/3", 0.5]], "relaxed_in": "r²SCAN", "starting_structure": "a calculated one from the Alexandria database"}, "values": {"plasma_frequency_eV": 4.82, "rms_fermi_velocity_1e5_m_per_s": 7.2, "resistivity_times_mean_free_path_1e-16_ohm_m2": 16.2, "lowest_plasma_frequency_eV": 4.36, "highest_plasma_frequency_eV": 5.62, "resistivity_times_mean_free_path_along_best_axis_1e-16_ohm_m2": 12.6, "resistivity_times_mean_free_path_along_worst_axis_1e-16_ohm_m2": 18.9}, "ground_state": {"method": "r²SCAN", "program": "dft", "energy_above_hull_meV_per_atom": 101, "magnetic_order": "none"}, "notes_on_the_results": {"notes": ["The plasma frequency is 4.36 eV in the ab plane and 5.62 along c, with a root mean square of 4.82. On their own k-mesh, these sums have 0.38 states per eV and atom at the Fermi level.", "The resistivity times λ is 18.9 × 10⁻¹⁶ Ω m² in the ab plane and 12.6 along c, with a harmonic mean of 16.2.", "The remaining notes are on the crystal's structure and ground state.", "Learned potentials relaxed some other structures of this formula and put them higher, and DFT didn't calculate them, so one may still be lower."]}, "run_times": {"this_property": ["r²SCAN single point with band energies, 12 runs (16 atoms, 196 k-points): from 20 s (bands at 64 k-points) to 2.5 min (bands at 1,127 k-points) on 16 vCPUs (Intel Xeon), summing to 14 min.", "BoltzTraP2, band interpolation and Boltzmann transport, 6 runs (16 atoms, 9 bands): from 5 s (30 irreducible k-points) to 58 s (2,254 irreducible k-points) on 4 vCPUs (AMD EPYC), summing to 1.8 min.", "Together these used 3.8 vCPU-hours."]}}